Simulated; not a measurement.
{"formula": "LaIr2P", "space_group": "Cmcm", "property": "optical response and colour of a metal", "method": {"name": "r²SCAN", "program": "dft", "known_error": "In our tests on 21 metals, its reflectance near 633 nm missed the measured one by 4 percentage points in the median, but by 19 to 28 in copper, TiN and AuAl₂, and in an earlier test by 38 in VN."}, "notes": ["The spectrum is that of independent particles, without local fields or spin–orbit coupling. The free electrons' damping isn't calculated, but taken as 0.1 eV. The transitions between bands are smeared by 0.1 eV, and their lifetimes, which would smooth peaks and dips, are left out.", "A reflectance is a flat surface's at normal incidence, and the colour is that of its mirror reflection in daylight. They and ε are means over polarisations. The film is free-standing and has that mean ε, and the sunlight is AM1.5G. The sphere is far smaller than the wavelength, and a value for a range is a mean over photon energy.", "r²SCAN misplaces the f levels of La, so the transitions from or to them are unreliable.", "The lowest plasmon is taken as the first energy at which ε₁ rises through zero with an ε₂ under 2, or under 5 if that zero is sharp. The strongest peak of energy loss can lie far higher. Over 8 eV ε₁ often grazes zero, so the plasmon can be many eV wide, and another zero could have counted. Its energy hasn't been tested against measurement."], "values": {"unscreened_plasma_energy_of_free_electrons_eV": 3.26, "least_unscreened_plasma_energy_over_polarisations_eV": 2.53, "polarisation_of_plasmon_and_onset": "along c", "lowest_plasmon_eV": 15.64, "interband_onset_eV": null, "reflectance_percent": {"450 nm": 49, "550 nm": 50, "633 nm": 51, "650 nm": 51}, "permittivity_at_633_nm": {"ε1": 6.8, "ε2": 21}, "interband_ε2": {"0.5 eV": 21, "0.75 eV": 23, "1 eV": 19, "1.25 eV": 18, "1.5 eV": 21, "2 eV": 20, "3 eV": 16, "5 eV": 9.9}, "colour_CIELAB": {"L*": 76, "a*": 0, "b*": 1, "C*": 1}, "sunlight_absorbed_by_an_opaque_piece_percent": 50, "daylight_through_a_10_nm_film_percent": 23, "width_of_hyperbolic_range_eV": 0.0, "absorption_of_a_small_sphere_in_water_um2_per_um3": {"400 to 700 nm": 11, "700 to 1350 nm": 3.9}, "mean_interband_ε2_from_800_to_2500_nm": 21}, "structure": {"cell": {"a": 4.084, "b": 17.987, "c": 4.011}, "sites": [["La", "4c", 0, 0.1006, 0.25], ["Ir", "4c", 0, 0.4526, 0.25], ["Ir", "4c", 0, 0.7508, 0.25], ["P", "4c", 0, 0.3239, 0.25]], "relaxed_in": "r²SCAN", "starting_structure": "a guess, made by putting other elements into another crystal's structure, and relaxing or resizing it with learned potentials"}, "ground_state": {"method": "r²SCAN", "program": "dft", "energy_above_hull_meV_per_atom": 28, "magnetic_order": "none"}, "notes_on_the_results": {"notes": ["The free electrons' plasma energy is 3.26 eV (2.7 along a, 2.5 along b and 4.3 along c). The plasmon is given for light polarised along c, where the crystal conducts best. That polarisation's ε₁ first rises through zero at 0.74 eV, but with an ε₂ of 18 that is too damped to count as a plasmon. The lowest zero that is sharp, or has little loss, is the plasmon at 15.64 eV.", "Up to 8 eV, the mean ε₂ of the transitions between bands has local peaks of 25 at 0.6 eV and 24 at 1.7 eV. For light polarised along c, the ε₂ of the transitions between bands is already over 1 at 0.3 eV, the lowest energy that is looked at, so no onset is given. A clear window, in which it stays under 1 just above the plasmon, is looked for only where the plasmon lies under 5 eV.", "At 633 nm, by axis, ε is 15 + 13i along a, 0.80 + 26i along b and 4.6 + 23i along c. Depending on the polarisation, it reflects 43% along a, 57% along b and 53% along c, a contrast of 15 points by the unrounded values.", "The absorption of a small sphere of it in water has no strong, clear peak between 0.5 and 5 eV, but rises to 46 μm² per μm³ by 5 eV. The sphere's plasmon needs ε₁ near −3.5 and a small ε₂.", "From 4.95 eV to 6.01 eV, ε₁ is negative for one polarisation and positive for another, and that is the widest of several such stretches. But to count as hyperbolic it has to be larger in size than ε₂ in both, and no such range is 0.05 eV wide. Within that stretch it comes nearest at 5.80 eV, where ε is 1.2 + 9.0i along a, 0.76 + 8.6i along b and −0.42 + 8.0i along c.", "The remaining notes are on the crystal's structure and ground state.", "The crystal lies 28 meV per atom above another structure of this formula, one from our own calculations in space group P6_222."]}, "run_times": {"this_property": ["r²SCAN single point with independent-particle optics (8 atoms, 432 k-points, 88 empty bands, k·p interpolation between the k-points): 33 min on 4 vCPUs (AMD EPYC)."]}}